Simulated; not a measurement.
{"formula": "Ca3Au3Ga", "space_group": "C2/m", "property": "plasma frequency and Fermi velocity", "method": {"name": "r²SCAN", "program": "The DFT code and BoltzTraP2 26.3.1", "known_error": "In our tests on 28 metals, its plasma frequencies missed the measured ones by 13% in the median and were mostly too high, most of all in the magnets Fe and FeSn, at 1.7 and 2.6 times the measured."}, "notes": ["BoltzTraP2 interpolated the bands from 3946 irreducible k-points. The sums over the Fermi surface are at 300 K, without spin–orbit coupling. The plasma frequency is Drude's, unscreened. All electrons are taken to have one mean free path λ, which isn't calculated. Correlations that make electrons heavier are left out."], "caution": "The crystal's structure or ground state is in some doubt; see the notes after the results.", "values": {"plasma_frequency_eV": 3.43, "rms_fermi_velocity_1e5_m_per_s": 4.47, "resistivity_times_mean_free_path_1e-16_ohm_m2": 20.6, "lowest_plasma_frequency_eV": 2.32, "highest_plasma_frequency_eV": 4.07, "resistivity_times_mean_free_path_along_best_axis_1e-16_ohm_m2": 14.5, "resistivity_times_mean_free_path_along_worst_axis_1e-16_ohm_m2": 38.9}, "structure": {"cell": {"a": 11.048, "b": 4.293, "c": 15.012, "beta": 109.81}, "sites": [["Ca", "4i", 0.0251, 0, 0.386], ["Ca", "4i", 0.1059, 0, 0.9218], ["Ca", "4i", 0.2436, 0, 0.2314], ["Au", "4i", 0.3621, 0, 0.4538], ["Au", "4i", 0.3844, 0, 0.9218], ["Au", "4i", 0.4699, 0, 0.7626], ["Ga", "4i", 0.2652, 0, 0.6015]], "relaxed_in": "r²SCAN", "starting_structure": "a calculated one from the Alexandria database"}, "ground_state": {"method": "r²SCAN", "program": "dft", "energy_above_hull_meV_per_atom": 42, "magnetic_order": "none"}, "notes_on_the_results": {"notes": ["The plasma frequency is 4.07 eV along b, 3.66 at 11° from the normal to the ab plane and 2.32 at 11° from a, with a root mean square of 3.43. On their own k-mesh, these sums have 0.54 states per eV and atom at the Fermi level.", "The resistivity times λ is 14.5 × 10⁻¹⁶ Ω m² along b, 19.7 at 8° from the normal to the ab plane and 38.9 at 8° from a, with a harmonic mean of 20.6.", "The remaining notes are on the crystal's structure and ground state.", "Another structure of this formula, one built by analogy with a form of Ca₃Au₃In, in space group Pnma, lies 9 meV per atom below the crystal."]}, "run_times": {"this_property": ["r²SCAN single point with band energies, 13 runs (14 atoms, 144 k-points): from 18 s (bands at 198 k-points) to 2.1 min (bands at 987 k-points) on 16 vCPUs, summing to 16 min.", "BoltzTraP2, band interpolation and Boltzmann transport, 4 runs (14 atoms): from 3 s (8 bands, 64 irreducible k-points) to 12 s (9 bands, 1,504 irreducible k-points) on 4 vCPUs (Intel Xeon), summing to 24 s.", "BoltzTraP2, band interpolation and Boltzmann transport (14 atoms, 9 bands, 3,946 irreducible k-points): 31 s on 32 vCPUs (AMD EPYC).", "Together these used 4.4 vCPU-hours."]}}